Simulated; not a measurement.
{"material": "amorphous SiO₂/largely crystalline HfO₂ with an oxide layer of 75% Lu and 25% Sr", "family": "dipole layers between amorphous silica and largely crystalline hafnia", "design": {"dopant": "Lu", "codopant": "Sr", "share": 25}, "added_cations_1e14_per_cm2": {"Lu": 5.44, "Sr": 1.81}, "method": "Learned potentials made this structure. NEP89 quenched the two films, and PET-MAD relaxed them, and then, with every mass set to 25 u, melted the middle of the stack at 5000 K, held it at 3200 K for 4.5 ps, cooled it to 1400 K in 9 ps and then to 100 K, and relaxed it. r²SCAN at 500 eV (PAW, Γ point, dipole correction) then relaxed it for up to 12 steps, towards 0.12 eV/Å. Atoms tagged 0 stayed where the potentials put them, and those tagged 2 moved as one body. The undoped stacks' and crystalline oxides' values were calculated beforehand in the DFT code, with the same PAW files. A threshold shift is the vacuum step of a blank, which is the same stack with a layer of HfO₂, less this stack's.", "check_against_measurements": "This method missed its check: for six elements, differences between mean shifts were 0.32 V off, where 0.25 was allowed and predicting no change gives 0.44. That supports a large change's direction, and not its size. The other quantities are unchecked. No measured shift was compared for Lu. Measured with Sr alone, in other stacks: the most negative of five caps of unknown dose (Kirsch et al., Applied Physics Letters, 2008), whose shifts were 0.25 to 0.6 V in size (Sivasubramani et al., VLSI Symposium 2007).", "limits": "There is no silicon channel, gate metal or fixed charge, and the layer was put at the interface by hand. The potentials have no explicit long-range electrostatics. PET-MAD's energies favour large dipoles more than r²SCAN's do, so it probably exaggerates differences between layers. The slab's free faces can set its gap. The melt's height is fixed by an assumed volume for each oxide, which the added thickness mostly repeats.", "note": "This is one small glass. Its step scatters from glass to glass by 0.6 to 1.2 V, depending on the layer, so only the mean of many is a prediction. A state's shares are as the DFT code divides it among the atoms, and another division would give other shares.", "zero_of_the_shifts": "The blank only adds HfO₂ to HfO₂, which should shift nothing, yet its vacuum step lies 0.26 ± 0.05 V from that of the stack with no layer, for an unknown cause. So the zero of these shifts is unsure by about that much, and those from the blank were mostly more negative than the measured ones.", "threshold_shift_of_all_cells_V": {"mean": -0.418, "standard_error": 0.079, "cells": 126, "mean_from_the_stack_with_no_layer": -0.154}, "r2SCAN": {"vacuum_step_hafnia_less_silica_eV": -0.957, "slab_gap_eV": 3.608, "highest_filled_state_shares": {"Si": 0.01, "O": 0.92, "Hf": 0.03, "Lu": 0.04, "Sr": 0.0}, "lowest_empty_state_shares": {"Si": 0.0, "O": 0.5, "Hf": 0.49, "Lu": 0.0, "Sr": 0.0}, "threshold_shift_V": -0.204, "largest_force_left_eV_per_angstrom": 0.119, "dopants": {"Lu": {"effective_coordination_number": 5.41, "oxygen_bond_angstrom": 2.22, "share_of_its_oxygens_on_Si": 0.54, "share_of_its_oxygens_on_Hf": 0.57}, "Sr": {"effective_coordination_number": 4.44, "oxygen_bond_angstrom": 2.496, "share_of_its_oxygens_on_Si": 0.88, "share_of_its_oxygens_on_Hf": 0.25}}, "Si_O_Si_bridges": 40, "oxygens_on_one_Si": 16, "O_O_bonds": 0}, "structure_from_the_learned_potentials": {"cell_angstrom": [10.5, 10.5, 29.0], "elements": "Si Si O O Si O Si O Si Si O O O O O O Si O O Si O O Si O O O O O Si O O O O Si O O Si Si O O Si O Si Si O O Si Si O O O O O O Si O O O O O O O Si O O Si O Si Si O O Si O O O O O O Hf O Hf O O O Hf O O O O O O O Hf O O Hf O O O Hf O Hf Hf Hf Hf O Hf O Hf Hf O Hf O O O O O Hf O O Hf Hf O O Hf Hf O O O O O O O O O Hf Hf O O O Hf O Hf Hf O O O Lu Lu O O Lu Lu O O O O O Sr Lu Sr O Lu", "tags": "0101000011100001110111100100111111100110000111000101011000111001111011102221111221112111112212221111212212212112212121122121211112111222112111121111111111111111111", "positions_angstrom": [[4.026, 0.804, 5.993], [8.802, 4.535, 10.27], [7.85, 9.579, 5.147], [8.058, 5.831, 9.652], [6.425, 9.243, 5.905], [7.815, 1.216, 8.361], [9.622, 6.257, 5.822], [5.628, 2.714, 8.64], [4.862, 7.926, 10.621], [2.62, 2.568, 10.839], [1.425, 4.587, 16.871], [0.784, 2.546, 5.302], [5.471, 4.987, 5.353], [0.204, 5.222, 5.122], [9.85, 6.064, 7.441], [6.073, 7.596, 9.557], [6.921, 2.069, 9.424], [1.859, 9.525, 8.987], [6.724, 6.075, 7.414], [6.634, 6.213, 9.016], [10.266, 4.456, 9.539], [3.562, 3.717, 10.086], [1.871, 4.05, 13.4], [9.876, 7.841, 5.475], [8.093, 5.905, 5.313], [1.08, 10.468, 12.767], [2.8, 4.302, 5.241], [1.184, 4.244, 7.315], [1.615, 8.909, 12.62], [6.362, 1.263, 10.711], [1.286, 6.613, 8.973], [2.083, 1.698, 9.51], [8.991, 4.74, 11.853], [4.66, 3.968, 8.924], [5.581, 5.099, 9.625], [3.598, 0.368, 7.526], [8.024, 10.09, 8.27], [1.955, 8.012, 9.634], [4.909, 9.554, 10.796], [4.524, 2.376, 5.837], [1.084, 0.961, 5.605], [5.212, 10.276, 5.521], [9.383, 9.387, 5.717], [8.474, 9.284, 11.249], [1.306, 8.09, 11.185], [3.498, 1.712, 11.835], [1.238, 4.073, 5.703], [2.177, 0.593, 8.315], [4.113, 4.438, 7.494], [4.994, 7.009, 11.922], [6.049, 7.687, 5.506], [3.502, 7.611, 9.776], [2.629, 0.649, 5.124], [8.146, 9.377, 9.674], [7.498, 6.446, 14.799], [6.734, 9.429, 7.507], [9.28, 9.691, 7.322], [1.032, 0.646, 7.193], [7.884, 3.231, 10.004], [1.634, 3.475, 11.825], [3.152, 9.093, 12.939], [10.432, 10.447, 5.024], [4.257, 4.004, 5.936], [0.476, 4.743, 14.0], [3.036, 5.164, 13.36], [10.002, 0.502, 12.916], [10.008, 2.05, 13.189], [0.467, 5.274, 8.335], [5.832, 0.043, 11.672], [9.426, 0.08, 11.46], [7.012, 4.403, 17.975], [6.55, 6.152, 5.82], [5.502, 9.825, 23.164], [7.968, 8.406, 21.822], [2.952, 9.948, 23.278], [8.91, 8.734, 18.841], [8.827, 3.937, 15.879], [0.236, 1.294, 21.243], [3.102, 3.04, 16.332], [10.475, 9.976, 23.321], [9.804, 1.402, 22.968], [4.744, 9.468, 15.508], [0.237, 8.255, 21.282], [4.304, 3.062, 18.803], [9.571, 4.739, 22.835], [5.928, 8.125, 18.036], [7.172, 2.256, 14.546], [7.898, 9.649, 16.453], [6.775, 1.678, 17.515], [0.145, 4.81, 21.081], [3.064, 6.606, 23.205], [7.992, 4.554, 21.651], [5.54, 1.477, 19.201], [0.567, 3.065, 23.114], [8.437, 6.431, 23.295], [6.724, 10.01, 21.595], [9.012, 7.868, 11.679], [4.399, 10.418, 18.674], [5.363, 5.132, 21.173], [1.066, 4.899, 18.819], [5.532, 1.349, 21.359], [4.282, 8.222, 19.066], [4.207, 8.288, 22.716], [1.897, 3.061, 21.589], [8.304, 0.186, 18.018], [2.72, 8.315, 21.302], [1.608, 10.011, 21.671], [1.925, 10.12, 15.416], [4.259, 1.102, 22.968], [0.758, 1.313, 18.85], [1.492, 6.656, 19.528], [9.629, 8.081, 22.873], [0.377, 6.491, 23.177], [5.328, 8.414, 20.951], [2.797, 4.853, 21.361], [9.306, 2.195, 18.866], [5.784, 1.792, 23.976], [5.333, 4.697, 19.166], [1.43, 10.128, 19.65], [8.654, 3.011, 23.677], [6.933, 6.38, 21.778], [8.349, 3.927, 19.408], [8.043, 0.921, 22.247], [1.518, 3.109, 19.561], [4.326, 4.989, 22.87], [10.085, 5.493, 16.039], [9.694, 5.184, 18.28], [7.055, 0.067, 19.647], [4.163, 6.23, 18.907], [3.483, 3.066, 23.039], [2.74, 8.575, 17.805], [7.332, 6.199, 19.74], [7.972, 6.445, 16.391], [5.555, 6.818, 23.152], [2.737, 1.197, 21.447], [1.69, 6.515, 21.607], [6.723, 3.319, 16.121], [0.07, 7.403, 16.699], [6.015, 4.344, 23.656], [4.099, 1.464, 15.727], [3.418, 10.259, 16.738], [6.749, 5.048, 14.384], [7.681, 7.383, 18.134], [6.844, 2.859, 22.737], [6.701, 3.088, 20.133], [9.223, 10.164, 14.079], [2.333, 2.849, 14.43], [10.247, 6.497, 12.513], [0.017, 9.251, 15.508], [4.823, 4.03, 16.285], [10.322, 0.006, 17.537], [3.27, 0.678, 13.738], [6.762, 9.938, 14.628], [5.353, 0.44, 13.149], [9.064, 6.301, 14.276], [2.172, 1.583, 17.474], [0.808, 7.997, 13.704], [6.698, 7.763, 14.415], [4.194, 7.375, 14.238], [8.752, 3.541, 13.748], [5.1, 4.656, 12.261], [7.136, 9.638, 12.128], [0.612, 8.411, 18.638]]}, "structure_after_r2SCAN": {"cell_angstrom": [10.5, 10.5, 29.0], "elements": "Si Si O O Si O Si O Si Si O O O O O O Si O O Si O O Si O O O O O Si O O O O Si O O Si Si O O Si O Si Si O O Si Si O O O O O O Si O O O O O O O Si O O Si O Si Si O O Si O O O O O O Hf O Hf O O O Hf O O O O O O O Hf O O Hf O O O Hf O Hf Hf Hf Hf O Hf O Hf Hf O Hf O O O O O Hf O O Hf Hf O O Hf Hf O O O O O O O O O Hf Hf O O O Hf O Hf Hf O O O Lu Lu O O Lu Lu O O O O O Sr Lu Sr O Lu", "tags": "0101000011100001110111100100111111100110000111000101011000111001111011102221111221112111112212221111212212212112212121122121211112111222112111121111111111111111111", "positions_angstrom": [[4.026, 0.804, 5.993], [8.829, 4.539, 10.232], [7.85, 9.579, 5.147], [8.108, 5.842, 9.619], [6.425, 9.243, 5.905], [7.815, 1.216, 8.361], [9.622, 6.257, 5.822], [5.628, 2.714, 8.64], [4.927, 7.936, 10.565], [2.684, 2.576, 10.778], [1.74, 4.554, 16.629], [0.784, 2.546, 5.302], [5.471, 4.987, 5.353], [0.204, 5.222, 5.122], [9.85, 6.064, 7.441], [6.14, 7.612, 9.514], [6.934, 2.084, 9.403], [1.882, 9.518, 8.967], [6.724, 6.075, 7.414], [6.677, 6.22, 9.003], [10.302, 4.442, 9.535], [3.588, 3.748, 10.043], [2.057, 4.026, 13.323], [9.876, 7.841, 5.475], [8.093, 5.905, 5.313], [1.239, 10.387, 12.614], [2.8, 4.302, 5.241], [1.184, 4.244, 7.315], [1.793, 8.839, 12.526], [6.449, 1.275, 10.706], [1.33, 6.595, 8.93], [2.083, 1.719, 9.479], [9.053, 4.745, 11.798], [4.693, 3.99, 8.909], [5.629, 5.106, 9.608], [3.598, 0.368, 7.526], [8.024, 10.09, 8.27], [2.026, 7.991, 9.564], [5.018, 9.562, 10.721], [4.524, 2.376, 5.837], [1.084, 0.961, 5.605], [5.212, 10.276, 5.521], [9.383, 9.387, 5.717], [8.583, 9.236, 11.18], [1.421, 8.018, 11.123], [3.593, 1.696, 11.718], [1.238, 4.073, 5.703], [2.177, 0.593, 8.315], [4.113, 4.438, 7.494], [5.075, 7.011, 11.854], [6.049, 7.687, 5.506], [3.581, 7.622, 9.69], [2.629, 0.649, 5.124], [8.155, 9.331, 9.64], [7.699, 6.389, 14.662], [6.734, 9.429, 7.507], [9.28, 9.691, 7.322], [1.032, 0.646, 7.193], [7.893, 3.26, 9.957], [1.738, 3.504, 11.762], [3.327, 9.042, 12.818], [10.432, 10.447, 5.024], [4.257, 4.004, 5.936], [0.656, 4.713, 13.891], [3.24, 5.114, 13.314], [10.181, 0.449, 12.749], [10.251, 2.001, 12.975], [0.467, 5.274, 8.335], [5.952, 0.015, 11.615], [9.563, 0.019, 11.317], [7.296, 4.276, 17.736], [6.55, 6.152, 5.82], [5.828, 9.75, 22.869], [8.294, 8.33, 21.526], [3.279, 9.873, 22.982], [9.203, 8.763, 18.683], [9.062, 3.853, 15.684], [0.558, 1.233, 20.949], [3.369, 3.011, 16.176], [10.802, 9.901, 23.025], [10.13, 1.327, 22.672], [4.97, 9.424, 15.392], [0.558, 8.171, 20.981], [4.556, 2.977, 18.55], [9.897, 4.664, 22.54], [6.158, 8.093, 17.802], [7.406, 2.174, 14.333], [8.178, 9.447, 16.306], [7.03, 1.572, 17.236], [0.474, 4.754, 20.802], [3.39, 6.531, 22.91], [8.318, 4.479, 21.356], [5.808, 1.403, 18.932], [0.894, 2.99, 22.819], [8.763, 6.356, 23.0], [7.05, 9.935, 21.299], [9.14, 7.824, 11.592], [4.639, 10.353, 18.468], [5.677, 5.072, 20.868], [1.374, 4.83, 18.567], [5.858, 1.274, 21.064], [4.519, 8.138, 18.822], [4.533, 8.213, 22.421], [2.223, 2.986, 21.293], [8.579, 0.159, 17.78], [3.046, 8.24, 21.006], [1.935, 9.936, 21.376], [2.127, 10.071, 15.238], [4.585, 1.027, 22.673], [1.002, 1.252, 18.609], [1.803, 6.59, 19.255], [9.955, 8.006, 22.577], [0.703, 6.416, 22.881], [5.644, 8.339, 20.668], [3.124, 4.778, 21.066], [9.552, 2.121, 18.635], [6.111, 1.717, 23.681], [5.605, 4.616, 18.855], [1.73, 10.07, 19.371], [8.981, 2.936, 23.381], [7.259, 6.305, 21.483], [8.63, 3.883, 19.161], [8.369, 0.846, 21.951], [1.802, 3.04, 19.289], [4.653, 4.914, 22.575], [10.31, 5.422, 15.859], [10.004, 5.052, 18.031], [7.321, -0.0, 19.364], [4.437, 6.154, 18.619], [3.809, 2.991, 22.744], [2.983, 8.494, 17.554], [7.67, 6.175, 19.433], [8.16, 6.338, 16.251], [5.882, 6.743, 22.857], [3.063, 1.122, 21.152], [2.017, 6.44, 21.312], [6.963, 3.269, 15.891], [0.262, 7.339, 16.545], [6.341, 4.269, 23.361], [4.339, 1.437, 15.54], [3.619, 10.228, 16.567], [6.969, 4.98, 14.244], [7.951, 7.473, 17.871], [7.17, 2.784, 22.442], [6.975, 3.026, 19.871], [9.409, 10.141, 13.932], [2.502, 2.792, 14.305], [10.423, 6.459, 12.378], [0.207, 9.186, 15.348], [5.08, 4.03, 16.148], [10.585, -0.029, 17.277], [3.399, 0.664, 13.605], [6.944, 9.885, 14.509], [5.476, 0.407, 13.084], [9.263, 6.297, 14.147], [2.422, 1.528, 17.261], [1.002, 7.923, 13.612], [6.873, 7.693, 14.293], [4.327, 7.356, 14.211], [8.976, 3.455, 13.579], [5.309, 4.681, 12.201], [7.263, 9.614, 12.081], [0.862, 8.338, 18.447]]}, "run_times": ["melt and quench of 2 cells with the learned potential PET-MAD, 64 runs (163 atoms): 2,035 to 5,457 s each on 4 vCPUs (AMD EPYC, Intel Xeon).", "r²SCAN relaxation, 127 runs (163 atoms): 138 to 1,285 s each on 16 vCPUs (AMD EPYC, Intel Xeon).", "HSE06 single point, 4 runs (163 atoms): 678 to 1,212 s each on 16 vCPUs (Intel Xeon)."]}